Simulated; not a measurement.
{"formula": "Ga7AlP8", "space_group": "F-43m", "property": "core-level binding energy in X-ray photoemission", "of": {"line": "Ga 2p3/2"}, "method": {"name": "HSE06 without the valence electrons' spin–orbit coupling, with a core electron taken out of one atom in a supercell of 64 atoms, and the valence electrons relaxed (ΔSCF)", "program": "dft", "known_error": "In our tests without moments, this calculation in HSE06 put 15 measured lines of elements past Ti too low by 0.4 to 2.8 eV, so only differences between one element's crystals should be set against measurements."}, "notes": ["The hole leaves the supercell charged. The DFT code adds 0.21 eV for its periodic images, with the electrons' permittivity of 9.1 that it gives in r²SCAN.", "Counted from the valence band's top, an energy tells as much of that top as of the atom's charge, and a spectrum that is counted from the Fermi level would lie higher.", "The sites of Ga are numbered as the structure lists them, and a value without a site is the mean over its atoms.", "The energies are the calculation's own, with no measured line to set their scale. In the supercell, the DFT code's search for a lower state of the electrons was off. Satellites, vibrations and surfaces are left out.", "The remaining notes are on the crystal's structure and ground state.", "The gap in r²SCAN is typically 20 to 30% too narrow, by our tests."], "structure": {"cell": {"a": 10.912}, "sites": [["Ga", "4a", 0, 0, 0], ["Ga", "24g", 0.0001, 0.25, 0.25], ["Al", "4b", 0.5, 0.5, 0.5], ["P", "16e", 0.375, 0.375, 0.375], ["P", "16e", 0.875, 0.875, 0.875]], "relaxed_in": "r²SCAN", "starting_structure": "an ordered model of a disordered alloy, made by putting other elements into a structure from the Materials Project or the Crystallography Open Database and relaxing it with the learned potential PET-OMat"}, "values": {"binding_energy_from_the_valence_band_top_eV": 1113.41, "binding_energy_from_the_valence_band_top_by_site_eV": {"Ga1": 1113.39, "Ga2": 1113.41}, "counted_from": "the valence band's top"}, "ground_state": {"method": "r²SCAN", "program": "dft", "energy_above_hull_meV_per_atom": 2, "magnetic_order": "none"}, "notes_on_the_results": {"notes": ["The same calculation in plain r²SCAN gives a mean of 1119.09 eV. Part of that difference is the core's own, and alike in all of the element's crystals."]}, "run_times": {"this_property": ["HSE06 single point (16 atoms, 32 k-points): 31 s on 16 vCPUs (AMD EPYC).", "r²SCAN DFPT permittivity and Born charges with their ground state (16 atoms, 4×4×4 k-mesh, 4×4×4 k-mesh for the density and further k-points of its own for the field's response): 17 s on 16 vCPUs (AMD EPYC).", "pydefect, image-charge correction: 2 s on 4 vCPUs (Intel Xeon).", "HSE06 ΔSCF core-level binding energy from a ground state and a spin-polarised core-hole run, 2 runs (64 atoms, 2×2×2 k-mesh): 19 to 35 min each on 32 vCPUs (Intel Xeon).", "r²SCAN single point (16 atoms, 32 k-points): 8 s on 4 vCPUs (AMD EPYC).", "r²SCAN ΔSCF core-level binding energy from a ground state and a spin-polarised core-hole run, 2 runs (64 atoms, 2×2×2 k-mesh): 56 s each on 16 vCPUs (AMD EPYC).", "Together these used 30 vCPU-hours."]}}